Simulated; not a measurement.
{"formula": "Zn2TeSe", "space_group": "P3m1", "property": "lattice thermal conductivity", "of": {"temperature_K": 300}, "method": {"name": "the phonons' Boltzmann equation with three-phonon, four-phonon and isotope scattering, and wave-like tunnelling between branches, on forces from r²SCAN+rVV10", "program": "The DFT code, phono3py 4.13 and FourPhonon 1.3, with our own scripts for the force constants", "known_error": "In our test of r²SCAN near 300 K on 44 crystals that are bonded in three dimensions, it lay typically 13% above single crystals' measured values and 50% above polycrystals', and one in ten was off by a factor of 2."}, "notes": ["Te and Se are ordered here on sites with like surroundings, over which a real sample may mix them at random. The conductivity is the ordered model's. Scattering by disorder is left out, so the disordered alloy's may be several times lower, above all where it mixes unlike masses.", "The conductivity is a mean over directions, for the perfect lattice as it is at 0 K, whether or not that survives to this temperature.", "The force constants were fitted to the forces in 150 randomly displaced supercells, with Born charges found by perturbation theory with r²SCAN.", "The strongest bonds set the cubic forces' share, which says little of a loosely held atom.", "The carriers' medians are weighted by the heat that each mode carries, and that of the free path needn't be the product of the other two. These medians follow whichever modes still carry the heat, so more scattering can raise them.", "Branches are counted from the lowest at each wavevector.", "The phonons' mesh has 3,971 wavevectors, and a listed mode's share of the heat is that of all its equivalent wavevectors together. The modes nearest Γ also stand for the longer waves that the mesh misses, so their shares, and those of the lowest frequencies, depend on the mesh. The four-phonon rates are sampled at random, so the lifetime and share of a mode that is scattered mostly that way can be far off.", "The grains' walls are taken to scatter every phonon. The values by axis within one grain have the bulk crystal's tunnelling.", "An element's sites are numbered in the order in which the structure lists them.", "Wavevectors q are in the reciprocal axes of the conventional cell.", "The values leave out spin–orbit coupling.", "The remaining notes are on the crystal's structure and ground state.", "Without spin–orbit coupling, a narrow gap in r²SCAN+rVV10 of a compound of Sb, Te, Hg or Tl can be too wide as well as too narrow.", "With spin–orbit coupling a gap in r²SCAN+rVV10 is usually too narrow, so it needn't be nearer the real one than the gap without."], "caution": "The crystal's structure or ground state is in some doubt; see the notes after the results.", "structure": {"cell": {"a": 4.139, "c": 6.809}, "sites": [["Zn", "1a", 0, 0, 0], ["Zn", "1b", "1/3", "2/3", 0.4679], ["Te", "1a", 0, 0, 0.613], ["Se", "1b", "1/3", "2/3", 0.1092]], "relaxed_in": "r²SCAN+rVV10", "starting_structure": "a calculated one from the Alexandria database"}, "values": {"conductivity_W_per_m_K": 11, "conductivity_by_axis_W_per_m_K": {"a": 12, "b": 12, "c": 11}, "isotopically_pure_conductivity_W_per_m_K": 12, "conductivity_in_100_nm_grains_W_per_m_K": 5.8, "conductivity_by_axis_within_one_100_nm_grain_W_per_m_K": {"a": 6.2, "b": 6.2, "c": 5.0}, "frequency_below_which_heat_is_carried_in_100_nm_grains_cm-1": {"50%": 56, "90%": 99}, "percent_of_heat_by_the_lowest_three_branches_in_100_nm_grains": 64, "lattice_thermal_diffusivity_mm2_per_s": 7.2, "isochoric_heat_capacity_MJ_per_m3_K": 1.57, "heat_carriers": {"median_free_path_nm": 90, "median_speed_km_per_s": 1.9, "median_lifetime_ps": 45, "percent_of_heat_capacity_that_carries_half_the_heat": 1.9}, "frequency_below_which_heat_is_carried_cm-1": {"50%": 43, "90%": 82}, "percent_of_heat_by_frequency_cm-1": {"0 to 20": 13, "20 to 40": 32, "40 to 60": 27, "60 to 80": 17, "80 to 100": 6, "100 to 120": 1, "over 120": 4}, "percent_of_heat_by_branch": {"1": 28, "2": 29, "3": 19, "4": 8, "5": 14, "6": 2, "7 to 12": 1}, "modes_that_carry_the_most_heat": [{"branch": 3, "at": "q = (1/19, 0, 0)", "equivalent_wavevectors": 6, "frequency_cm-1": 20, "speed_km_per_s": 4.1, "lifetime_ps": 190, "percent_of_heat": 3.2}, {"branch": 1, "at": "q = (1/19, 0, 0)", "equivalent_wavevectors": 6, "frequency_cm-1": 10, "speed_km_per_s": 2.0, "lifetime_ps": 560, "percent_of_heat": 2.3}, {"branch": 3, "at": "q = (0, 1/19, 1/11)", "equivalent_wavevectors": 6, "frequency_cm-1": 27, "speed_km_per_s": 4.0, "lifetime_ps": 140, "percent_of_heat": 2.0}, {"branch": 3, "at": "q = (1/19, 0, 1/11)", "equivalent_wavevectors": 6, "frequency_cm-1": 26, "speed_km_per_s": 3.9, "lifetime_ps": 130, "percent_of_heat": 1.7}, {"branch": 2, "at": "q = (1/19, 0, 0)", "equivalent_wavevectors": 6, "frequency_cm-1": 10, "speed_km_per_s": 2.1, "lifetime_ps": 330, "percent_of_heat": 1.5}, {"branch": 2, "at": "q = (1/19, 0, 1/11)", "equivalent_wavevectors": 6, "frequency_cm-1": 16, "speed_km_per_s": 2.5, "lifetime_ps": 260, "percent_of_heat": 1.4}, {"branch": 3, "at": "q = (1/19, 1/19, 1/11)", "equivalent_wavevectors": 12, "frequency_cm-1": 38, "speed_km_per_s": 3.7, "lifetime_ps": 64, "percent_of_heat": 1.2}, {"branch": 2, "at": "q = (1/19, 1/19, 1/11)", "equivalent_wavevectors": 12, "frequency_cm-1": 21, "speed_km_per_s": 2.2, "lifetime_ps": 170, "percent_of_heat": 1.2}], "heat_capacity_weighted_anharmonic_linewidth_percent_of_frequency": 1.0, "cubic_forces_at_classical_thermal_displacements_percent_of_harmonic": 22, "four_phonon_percent_of_heat_carrying_phonons_scattering": 18, "tunnelling_percent_of_conductivity": 0}, "ground_state": {"method": "r²SCAN+rVV10", "program": "dft", "energy_above_hull_meV_per_atom": 36, "magnetic_order": "none"}, "notes_on_the_results": {"notes": ["The conductivity would be 25% higher without four-phonon scattering, and 3% lower in the relaxation-time approximation.", "Our own correction for the longest sound waves, which phono3py's mesh samples poorly, gives 8% of the conductivity.", "By the fitted force constants, the lowest optical mode at Γ is 46 cm⁻¹, moving the atoms mostly perpendicular to c, with 46% of its kinetic energy on Zn (30% on Zn1 and 16% on Zn2), 27% on Se and 27% on Te; and the lowest mode of the waves that double the cell, at A, is 35 cm⁻¹, moving the atoms mostly perpendicular to c, with 62% of its kinetic energy on Te and 36% on Zn (34% on Zn2). Under 40 cm⁻¹ the fit can be off by tens of cm⁻¹, and can hide a weak instability.", "A separate calculation of its harmonic spectrum, by frozen waves, found no imaginary mode at its own wavevectors.", "The remaining notes are on the crystal's structure and ground state.", "Another structure of this formula, one from Alexandria in space group I-42d, lies 22 meV per atom below the crystal."]}, "run_times": {"this_property": ["Drawing of randomly displaced supercells: 2 s on 4 vCPUs (Intel Xeon).", "r²SCAN+rVV10 single point, 56 runs: from 9 s (32 atoms, 2×2×2 k-mesh) to 27 s (24 atoms, 18 k-points) on 16 vCPUs, summing to 12 min.", "r²SCAN+rVV10 single point, 98 runs: from 8 s (16 atoms, 2×2×2 k-mesh) to 27 s (24 atoms, 12 k-points) on 4 vCPUs (AMD EPYC), summing to 31 min.", "r²SCAN DFPT permittivity and Born charges with their ground state (4 atoms, 288 k-points, 972-point k-mesh for the density and further k-points of its own for the field's response): 58 s on 4 vCPUs (AMD EPYC).", "phono3py and FourPhonon, phonon Boltzmann transport with three-phonon scattering and randomly sampled four-phonon processes, after a fit of force constants to given forces (4 atoms, 3,971 three-phonon q-points): 5.1 min on 16 vCPUs (AMD EPYC).", "Together these used 6.7 vCPU-hours."]}}